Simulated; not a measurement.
{"step": "CH3NHCH2CH* → CH3NHCH2C* + H*", "face": "Ni(111)", "about": "Part of a network of reactions for the thermal atomic layer deposition of Ni on itself. The slab was cut from the crystal at rev-vdW-DF2's lattice (a = 3.497 Å), and is 6.1 Å thick, with its lowest 50% of atoms held. It's a magnet in rev-vdW-DF2, with up to 0.7 μB on an atom, and the learned potentials that proposed its structures take no spin. In rev-vdW-DF2's tests of this slab with Cl, CO and an adatom, a finer k-mesh than the energies' moved an energy of adsorption by up to 0.01 eV (0.8%), a wider cell (where the site was the same) by 0.007 eV (0.4%), and more held layers by 0.01 eV (0.6%), where the percentages are of those energies' mean size. r²SCAN+rVV10 makes the clean slab a stronger magnet than rev-vdW-DF2 does (0.81 μB an atom against 0.65), and can stand apart on it: counted from CH₄ and H₂, it puts a C atom 0.48 eV higher, against at most 0.13 on the pure metals without spin.", "method": "Plane-wave PAW DFT in our DFT code. rev-vdW-DF2 made the structures and vibrations, from starts that learned potentials proposed, and r²SCAN+rVV10, optB88-vdW and RPBE are single points on those structures. optB88-vdW is close kin to rev-vdW-DF2, so their agreement shows little, and RPBE has no dispersion, so it binds large fragments too weakly. A star marks what is adsorbed. Each fragment is alone in its cell on a clean face, where a film that grows is crowded and rough. Energies are electronic, with no zero-point energy unless they say so. The slab is Ni64, with its lowest 32 atoms held, in a cell of 0.85 nm² by 25 Å, with a dipole correction. Its k-mesh is 2×2 shifted for structures and 3×3 shifted for energies, which are extrapolated from a Gaussian smearing of 0.2 eV. Each energy had a search for lower electronic states. rev-vdW-DF2's also tested for a magnet, and the other methods have spin only where it found one. Wavenumbers are with the slab held still, so by the reduced mass the stretch of a bond to one of its atoms is too low, by up to about half where that atom is much the lighter. Reactants and products are each at their lowest found, and apart, from runs that aren't among those timed here. Atoms count as bonded within 1.22 times the sum of their covalent radii plus 0.1 Å, and hollows of different stacking aren't told apart.", "search": "The learned potential PET-MAD began 18 scans and 40 guesses with the bonds half made, and refined the lowest, which it also tried at 24 other places. Another learned potential climbed from 32 copies of the lowest tops. DFT tried 3 of the lowest paths, and a lower one may exist. Moves between sites and conformers are taken to be faster than the step. One calculator jumped between all these structures, which is the likely cause of any warning on its trajectory's energy.", "known_errors": ["Against 15 barriers of small molecules on Ru, Rh, Ir and NiAl, derived from measurements (three are those of functionals that match molecular beams, one of them RPBE), the mean absolute error was 0.41 eV (46% of the mean size) in rev-vdW-DF2, 0.50 (55%) in r²SCAN+rVV10, 0.35 (39%) in optB88-vdW and 0.16 (18%) in RPBE. On average rev-vdW-DF2 put the 7 from the gas 0.56 eV (77%) too low, the 5 splittings on the surface 0.29 eV (31%) too low and the 3 recombinations 0.28 eV (22%) too high. In rev-vdW-DF2, 29 differences between them of over 0.2 eV (0.87 on average) were 58% off, and 86% had the right sign. So rev-vdW-DF2 missed our pass mark (0.2 eV and 25%, with differences under 50% off and 85% right in sign). RPBE met it. Trends between faces are barely tested. No measured case had a halogen, a precursor or a large ligand, or was on Mo or a silicide.", "A random 162 steps were searched again on PET-MAD alone, about three times as hard and from another seed. In rev-vdW-DF2 its top was over 0.1 eV lower (about 14% of a typical barrier) in 24, and that much higher in 11. Only 10 of the lower ones were converged saddles that lead to the products, and those were at most 0.5 eV lower.", "As a test of the program alone, VASP made r²SCAN+rVV10 single points on the same structures for 1099 steps of smaller fragments without spin. Its barriers differed from our DFT code's by a mean 0.004 eV (0.6% of their mean size), and by at most 0.03."], "outcome": "The top is a saddle that was converged on DFT's forces, with a negative curvature along its mode. DFT relaxations from its two sides gave the structures before and after it. Those could stop at 0.05 eV/Å, so either may be a shelf and no true minimum.", "top_above_the_reactants_eV": {"rev-vdW-DF2": 0.42, "r²SCAN+rVV10": 0.5, "optB88-vdW": 0.44, "RPBE": 0.44, "range": "0.08 eV, 18% of their mean size (0.08 eV without RPBE)"}, "reaction_energy_eV": {"rev-vdW-DF2": -0.23, "r²SCAN+rVV10": -0.08, "optB88-vdW": -0.21, "RPBE": -0.21, "range": "0.15 eV, 82% of their mean size (0.15 eV without RPBE)", "signs": "agree"}, "rates": {"about": "By transition-state theory, at kT/h over the highest in free energy of the top and the two sides, with no tunnelling, diffusion or count of equivalent paths. Where two fragments meet, a constant is per site, and is to be multiplied by both coverages. The adsorbate's atoms vibrate harmonically on a rigid slab, with imaginary modes and those under 50 cm⁻¹ raised to that, which understates the entropy of what is loosely bound.", "°C": [200, 300, 400], "forward": {"rev-vdW-DF2_zero_point_change_to_the_top_eV": -0.11, "rev-vdW-DF2_prefactor_over_the_top_at_300_°C_per_s": "1.1e+13", "log10_rate_constant_per_s": {"rev-vdW-DF2": [9.7, 10.4, 10.8], "r²SCAN+rVV10": [8.8, 9.6, 10.2], "optB88-vdW": [9.5, 10.2, 10.6], "RPBE": [9.5, 10.2, 10.7], "range": [0.9, 0.8, 0.6], "range_without_RPBE": [0.9, 0.8, 0.6]}}, "backward": {"rev-vdW-DF2_zero_point_change_to_the_top_eV": -0.04, "rev-vdW-DF2_prefactor_over_the_top_at_300_°C_per_s": "1.4e+13", "log10_rate_constant_per_s": {"rev-vdW-DF2": [6.6, 7.8, 8.7], "r²SCAN+rVV10": [7.2, 8.3, 9.1], "optB88-vdW": [6.5, 7.8, 8.6], "RPBE": [6.5, 7.7, 8.6], "range": [0.7, 0.6, 0.5], "range_without_RPBE": [0.7, 0.5, 0.5]}}}, "in_rev-vdW-DF2": {"apart": {"CH3NHCH2CH*": "C to 3 Ni; N to 1 Ni", "CH3NHCH2C*": "C to 3 Ni; N to 1 Ni", "H*": "H to 3 Ni"}, "along_the_path": {"before": {"eV_against_the_top_on_the_structures_mesh": -0.42, "parting_C1–H2_Å": 1.15, "bonded": "C to 3 Ni; H to 1 Ni; N to 1 Ni"}, "top": {"eV_against_the_top_on_the_structures_mesh": 0.0, "parting_C1–H2_Å": 1.74, "bonded": "C to 3 Ni; H to 1 Ni; N to 1 Ni"}, "after": {"eV_against_the_top_on_the_structures_mesh": -0.69, "parting_C1–H2_Å": 3.15, "bonded": "C to 3 Ni; H to 3 Ni; N to 1 Ni"}}, "at_the_top": {"bonds_to_the_slab_Å": {"C1–Ni(s)": [1.84, 1.85, 1.86], "H2–Ni(s)": [1.49], "N6–Ni(s)": [2.08]}, "own_bonds_Å": {"C1–C3": 1.5, "C3–N6": 1.5, "N6–C8": 1.48}, "bader_charge_e": -0.32, "bader_charges_e": {"C1": -0.41, "C3": 0.31, "N6": -0.93, "C8": 0.3}, "work_function_eV": {"clean": 5.33, "with_it": 4.03}, "d_band_centre_of_the_bonded_atoms_when_clean_eV": -1.46, "moment_of_the_cell_μB": {"clean": 41.45, "with_it": 39.78}, "largest_move_of_a_slab_atom_Å": 0.23, "wavenumbers_cm-1": "662i 77 137 148 220 251 269 313 355 446 509 583 843 887 965 1038 1086 1091 1129 1222 1278 1384 1394 1409 1437 1443 1861 2894 2915 2951 2998 3030 3314", "structure_Å": "C1 0.00 0.00 1.19; H2 -1.44 0.82 1.71; C3 0.59 -0.44 2.50; H4 -0.01 -1.26 2.93; H5 0.63 0.38 3.24; N6 1.97 -0.97 2.24; H7 2.63 -0.19 2.35; C8 2.36 -2.05 3.17; H9 3.41 -2.31 2.99; H10 1.74 -2.93 2.98; H11 2.24 -1.74 4.22; Ni(s) 1.10 0.85 -0.02; Ni(s) -0.19 -1.39 -0.03; Ni(s) -1.38 0.79 0.22; Ni(s) 2.30 -1.34 0.21"}}, "run_times": ["a search for a fragment's poses with the learned potential PET-MAD (75 atoms): 654 s on 16 vCPUs (Intel Xeon).", "a search for a step's saddles with the learned potential PET-MAD (75 atoms): 760 s on 16 vCPUs (Intel Xeon).", "rev-vdW-DF2 search for a saddle and its ends in our DFT code, with the learned potential PET-MAD choosing the steps, 2 runs (75 atoms): 1,342 to 1,555 s each on 16 vCPUs (Intel Xeon).", "rev-vdW-DF2 relaxation of a slab in our DFT code (64 atoms): 78 s on 16 vCPUs (AMD EPYC).", "rev-vdW-DF2 single point on a slab in our DFT code, with a search for lower electronic states, 3 runs (64 to 75 atoms): 123 to 240 s each on 16 vCPUs (AMD EPYC).", "r²SCAN+rVV10 single point on a slab in our DFT code, with a search for lower electronic states, 2 runs (64 to 75 atoms): 859 to 1,217 s each on 16 vCPUs (AMD EPYC, Intel Xeon).", "optB88-vdW single point on a slab in our DFT code, with a search for lower electronic states, 2 runs (64 to 75 atoms): 393 to 463 s each on 16 vCPUs (Intel Xeon).", "RPBE single point on a slab in our DFT code, with a search for lower electronic states, 2 runs (64 to 75 atoms): 147 to 187 s each on 16 vCPUs (AMD EPYC, Intel Xeon).", "searches for saddles and their ends with a learned potential, and not DFT (75 atoms): 16 s on one shared H100.", "rev-vdW-DF2 force constants of an adsorbate by finite differences in our DFT code, 2 runs (75 atoms): 908 to 927 s each on 16 vCPUs (AMD EPYC, Intel Xeon)."]}